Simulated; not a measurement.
{"formula": "NaF", "space_group": "Fm-3m", "property": "relaxed structure and ground state", "method": {"name": "r²SCAN", "program": "dft", "in_general": "The crystal is relaxed with density functional theory in a plane-wave PAW code, using r²SCAN, a meta-GGA functional, with spin. DFT starts from a learned potential's guess (PET-MAD or PET-OMat) where that lies near the starting structure, and from the starting structure too where the guess goes far. A few collinear magnetic orders are tried wherever a moment survives, and the relaxation keeps the starting symmetry unless such an order lowers it. All this is at 0 K, for perfectly ordered crystals, without zero-point energy, spin–orbit coupling, a Hubbard U or long-range dispersion forces."}, "structure": {"cell": {"a": 4.594}, "sites": [["Na", "4a", 0, 0, 0], ["F", "4b", 0.5, 0.5, 0.5]], "relaxed_in": "r²SCAN", "starting_structure": "a measured one from the Crystallography Open Database", "before_relaxation": {"space_group": "Fm-3m", "cell": {"a": 4.634}, "sites": [["Na", "4a", 0, 0, 0], ["F", "4b", 0.5, 0.5, 0.5]]}}, "values": {"volume_Å3_per_atom": 12.12, "density_g_per_cm3": 2.88, "formation_energy_eV_per_atom": -2.951, "cohesive_energy_eV_per_atom": 3.93, "band_gap_eV": 7.28, "least_direct_gap_eV": 7.28, "magnetic_order": "none"}, "measured": ["Measured at 303 K: a = 4.634 Å (Deshpande, Acta Crystallographica, 1961; COD 9007457). The relaxed volume is 2.6% smaller."], "notes_on_the_results": {"notes": ["Relaxed NaF: space group Fm-3m, 2 atoms in the primitive cell, 12.12 Å³ per atom, 2.88 g/cm³", "Neighbours: Na has 6 F at 2.30 Å [NaF₆ octahedron]. F has 6 Na at 2.30 Å. The shortest Na–Na distance is 3.25 Å.", "Formation energy: −2.951 eV per atom, from bcc Na (space group Im-3m) and F₂ molecules.", "Cohesive energy: 3.93 eV per atom, from free atoms. The elements' own are Na 1.08, F 0.88.", "Magnetism: no moments survive from a start with parallel spins.", "Band gap (r²SCAN): 7.28 eV, direct, at Γ."]}, "run_times": {"this_calculation": ["r²SCAN single point, 2 runs (2 atoms): 1 s (12×12×12 k-mesh) and 2 s (7×7×7 k-mesh, spin-polarised) on 4 vCPUs (Intel Xeon).", "r²SCAN relaxation (2 atoms, 7×7×7 k-mesh, 4 steps): 2 s on 4 vCPUs (Intel Xeon).", "r²SCAN single point with band energies, 2 runs (2 atoms, 7×7×7 k-mesh): 1 s (bands at 96 k-points) and 1 s (bands at 2 k-points) on 4 vCPUs (Intel Xeon).", "Together these used 28 vCPU-seconds."]}}